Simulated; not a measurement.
{"formula": "V5Mo2Ir", "space_group": "I4/mmm", "property": "plasma frequency and Fermi velocity", "method": {"name": "r²SCAN", "program": "The DFT code and BoltzTraP2 26.3.1", "known_error": "In our tests on 28 metals, its plasma frequencies missed the measured ones by 13% in the median and were mostly too high, most of all in the magnets Fe and FeSn, at 1.7 and 2.6 times the measured."}, "notes": ["BoltzTraP2 interpolated the bands from 180 irreducible k-points. The sums over the Fermi surface are at 300 K, without spin–orbit coupling. The plasma frequency is Drude's, unscreened. All electrons are taken to have one mean free path λ, which isn't calculated. Correlations that make electrons heavier are left out."], "values": {"plasma_frequency_eV": 5.07, "rms_fermi_velocity_1e5_m_per_s": 5.37, "resistivity_times_mean_free_path_1e-16_ohm_m2": 11.1, "lowest_plasma_frequency_eV": 4.96, "highest_plasma_frequency_eV": 5.12, "resistivity_times_mean_free_path_along_best_axis_1e-16_ohm_m2": 10.9, "resistivity_times_mean_free_path_along_worst_axis_1e-16_ohm_m2": 11.8}, "structure": {"cell": {"a": 6.038, "c": 6.052}, "sites": [["V", "2a", 0, 0, 0], ["V", "8f", 0.25, 0.25, 0.25], ["Mo", "4c", 0, 0.5, 0], ["Ir", "2b", 0, 0, 0.5]], "relaxed_in": "r²SCAN", "starting_structure": "a calculated one from the Alexandria database"}, "ground_state": {"method": "r²SCAN", "program": "dft", "energy_above_hull_meV_per_atom": 16, "magnetic_order": "none"}, "notes_on_the_results": {"notes": ["The plasma frequency is 5.12 eV in the ab plane and 4.96 along c, with a root mean square of 5.07. On their own k-mesh, these sums have 0.47 states per eV and atom at the Fermi level.", "The resistivity times λ is 10.9 × 10⁻¹⁶ Ω m² in the ab plane and 11.8 along c, with a harmonic mean of 11.1."]}, "run_times": {"this_property": ["r²SCAN single point with band energies, 2 runs (8 atoms, 8×8×8 k-mesh): 14 s (bands at 75 k-points) and 14 s (bands at 180 k-points) on 4 vCPUs (AMD EPYC).", "r²SCAN single point with band energies (8 atoms, 8×8×8 k-mesh, bands at 320 k-points): 12 s on 16 vCPUs (AMD EPYC).", "BoltzTraP2, band interpolation and Boltzmann transport, 2 runs (8 atoms): 10 s (13 bands, 75 irreducible k-points) and 12 s (14 bands, 180 irreducible k-points) on 4 vCPUs (AMD EPYC).", "Together these used 6.5 vCPU-minutes."]}}